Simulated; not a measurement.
{"formula": "Mn3Cr2Sb(PO4)6", "space_group": "P1", "property": "altermagnetism and spin splitting", "method": {"name": "r²SCAN+U (U = 1.7 eV on Mn and 1 eV on Cr)", "program": "dft", "known_error": "Its classing of a given order agreed with a second analysis for all 137 antiferromagnets in our tests, so it is as sure as the calculated order and structure."}, "notes": ["These values belong to the calculated collinear order, which may well not be the real one, and another order would have others.", "The values leave out spin–orbit coupling.", "The remaining notes are on the crystal's structure and ground state.", "In our tests on oxides, the gap in r²SCAN with a U missed measured ones by 0.5 eV on average, and was about as often too wide as too narrow.", "r²SCAN+U can choose the wrong magnetic order, or give one to a crystal that really has none.", "With a U, an order of the d orbitals can distort a crystal far more than it really does."], "caution": "The crystal's structure or ground state is in some doubt; see the notes after the results.", "structure": {"cell": {"a": 8.329, "b": 8.379, "c": 8.421, "alpha": 62.27, "beta": 62.38, "gamma": 62.12}, "sites": [["Mn", "1a", 0, 0, 0], ["Mn", "1a", 0.1939, 0.2046, 0.2077], ["Mn", "1a", 0.685, 0.7129, 0.7108], ["Cr", "1a", 0.335, 0.3492, 0.3511], ["Cr", "1a", 0.8418, 0.8535, 0.8534], ["Sb", "1a", 0.4919, 0.4971, 0.4978], ["P", "1a", 0.086, 0.806, 0.4099], ["P", "1a", 0.2884, 0.6006, 0.9142], ["P", "1a", 0.3953, 0.1016, 0.7969], ["P", "1a", 0.5945, 0.9095, 0.2972], ["P", "1a", 0.7967, 0.4096, 0.1007], ["P", "1a", 0.8944, 0.2982, 0.6123], ["O", "1a", 0.0232, 0.821, 0.2631], ["O", "1a", 0.088, 0.7416, 0.9144], ["O", "1a", 0.0938, 0.2925, 0.4587], ["O", "1a", 0.1634, 0.9616, 0.3562], ["O", "1a", 0.2537, 0.5983, 0.4272], ["O", "1a", 0.2578, 0.0307, 0.8029], ["O", "1a", 0.2691, 0.437, 0.1108], ["O", "1a", 0.3282, 0.188, 0.9457], ["O", "1a", 0.3614, 0.5253, 0.7458], ["O", "1a", 0.4153, 0.2664, 0.5889], ["O", "1a", 0.4286, 0.1069, 0.2841], ["O", "1a", 0.4326, 0.6686, 0.8986], ["O", "1a", 0.5154, 0.747, 0.3541], ["O", "1a", 0.5867, 0.4269, 0.2627], ["O", "1a", 0.6011, 0.9626, 0.7842], ["O", "1a", 0.6611, 0.8778, 0.4485], ["O", "1a", 0.7357, 0.9156, 0.0984], ["O", "1a", 0.7412, 0.3436, 0.5242], ["O", "1a", 0.7759, 0.6129, 0.9598], ["O", "1a", 0.8215, 0.2578, 0.0386], ["O", "1a", 0.8347, 0.4509, 0.6901], ["O", "1a", 0.9049, 0.0957, 0.7503], ["O", "1a", 0.9469, 0.3622, 0.1828], ["O", "1a", 0.9473, 0.7854, 0.6128]], "relaxed_in": "r²SCAN+U (U = 1.7 eV on Mn and 1 eV on Cr)", "starting_structure": "a calculated one from the Materials Project"}, "values": {"is_altermagnet": false, "largest_spin_moment_within_a_sphere_μB": 4.14}, "ground_state": {"method": "r²SCAN+U", "program": "dft", "energy_above_hull_meV_per_atom": 113, "magnetic_order": "antiferromagnetic", "kind_of_order_is_decided_in_this_method": false}, "notes_on_the_results": {"notes": ["In the calculated order, spins are opposed in all of the Cr1–Mn2 pairs at 2.88 Å and in all of the Cr2–Mn3 pairs at 2.96 Å. An element's sites are numbered as they come in the structure. The real crystal's pattern can be another.", "It isn't an altermagnet, since a translation takes one spin's atoms to the other's, which makes the two spins' bands the same at every k-point. None of the orders that were searched is one.", "The remaining notes are on the crystal's structure and ground state.", "The crystal's relaxation began in space group R3 with 36 atoms in the primitive cell, and didn't keep that symmetry.", "The magnetic order is undecided, since the lowest states are too close to rank with confidence.", "The gap depends on the order: in r²SCAN+U and on the same k-points, another state, with a net moment of 20.0 μB per formula unit, has no gap.", "The ground state's band edges weren't searched for again with spin–orbit coupling, so its gap with that may be too wide."]}}